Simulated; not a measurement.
{"formula": "CaLaAu3", "space_group": "Cmcm", "property": "optical response and colour of a metal", "method": {"name": "r²SCAN", "program": "dft", "known_error": "In our tests on 21 metals, its reflectance near 633 nm missed the measured one by 4 percentage points in the median, but by 19 to 28 in copper, TiN and AuAl₂, and in an earlier test by 38 in VN."}, "notes": ["The spectrum is that of independent particles, without local fields or spin–orbit coupling. The free electrons' damping isn't calculated, but taken as 0.1 eV. The transitions between bands are smeared by 0.1 eV, and their lifetimes, which would smooth peaks and dips, are left out.", "A reflectance is a flat surface's at normal incidence, and the colour is that of its mirror reflection in daylight. They and ε are means over polarisations. The film is free-standing and has that mean ε, and the sunlight is AM1.5G. The sphere is far smaller than the wavelength, and a value for a range is a mean over photon energy.", "r²SCAN puts the filled d bands of Au too high, so any transitions from them begin too low, in a true metal by some tenths of an eV. r²SCAN misplaces the f levels of La, so the transitions from or to them are unreliable.", "The lowest plasmon is taken as the first energy at which ε₁ rises through zero with an ε₂ under 2, or under 5 if that zero is sharp. The strongest peak of energy loss can lie far higher. Over 8 eV ε₁ often grazes zero, so the plasmon can be many eV wide, and another zero could have counted. Its energy hasn't been tested against measurement."], "structure": {"cell": {"a": 3.829, "b": 28.59, "c": 4.524}, "sites": [["Ca", "4c", 0, 0.2075, 0.25], ["La", "4c", 0, 0.9267, 0.25], ["Au", "4c", 0, 0.3173, 0.25], ["Au", "4c", 0, 0.5266, 0.25], ["Au", "4c", 0, 0.6231, 0.25]], "relaxed_in": "r²SCAN", "starting_structure": "a calculated one from the Alexandria database"}, "values": {"unscreened_plasma_energy_of_free_electrons_eV": 3.76, "least_unscreened_plasma_energy_over_polarisations_eV": 3.59, "polarisation_of_plasmon_and_onset": "along c", "lowest_plasmon_eV": 11.42, "interband_onset_eV": null, "reflectance_percent": {"450 nm": 45, "550 nm": 49, "633 nm": 56, "650 nm": 57}, "permittivity_at_633_nm": {"ε1": -5.2, "ε2": 9.6}, "interband_ε2": {"0.5 eV": 81, "0.75 eV": 50, "1 eV": 35, "1.25 eV": 26, "1.5 eV": 13, "2 eV": 9.3, "3 eV": 5.3, "5 eV": 6.2}, "plasmonic_quality_−ε1/ε2_at_633_nm": 0.54, "colour_CIELAB": {"L*": 77, "a*": 1, "b*": 7, "C*": 7}, "sunlight_absorbed_by_an_opaque_piece_percent": 38, "daylight_through_a_10_nm_film_percent": 43, "width_of_hyperbolic_range_eV": 0.0, "absorption_of_a_small_sphere_in_water_um2_per_um3": {"400 to 700 nm": 33, "700 to 1350 nm": 6.2}, "mean_interband_ε2_from_800_to_2500_nm": 38}, "ground_state": {"method": "r²SCAN", "program": "dft", "energy_above_hull_meV_per_atom": 19, "magnetic_order": "none"}, "notes_on_the_results": {"notes": ["The free electrons' plasma energy is 3.76 eV (3.6 along a, 3.6 along b and 4.0 along c). The plasmon is given for light polarised along c, where the crystal conducts best. That polarisation's ε₁ first rises through zero at 3.09 eV, but with an ε₂ of 6.4 that is too damped to count as a plasmon. The lowest zero that is sharp, or has little loss, is the plasmon at 11.42 eV.", "Up to 8 eV, the mean ε₂ of the transitions between bands has a local peak of 7.8 at 4.2 eV. For light polarised along c, the ε₂ of the transitions between bands is already over 1 at 0.3 eV, the lowest energy that is looked at, so no onset is given. A clear window, in which it stays under 1 just above the plasmon, is looked for only where the plasmon lies under 5 eV.", "At 633 nm, by axis, ε is −2.1 + 9.3i along a, −8.2 + 8.9i along b and −5.3 + 11i along c. Depending on the polarisation, it reflects 46% along a, 65% along b and 56% along c, a contrast of 18 points by the unrounded values.", "Between 0.5 and 5 eV, a small sphere of it in water absorbs with its most prominent peak at 2.82 eV, where its cross-section for each volume is 49 μm² per μm³ and ε is −2.0 + 4.2i for the polarisation that absorbs most. By 5 eV that cross-section has risen further, to 69. The sphere's plasmon needs ε₁ near −3.5 and a small ε₂.", "From 4.14 eV to 5.01 eV, ε₁ is negative for one polarisation and positive for another, and that is the widest of several such stretches. But to count as hyperbolic it has to be larger in size than ε₂ in both, and no such range is 0.05 eV wide. Within that stretch it comes nearest at 4.60 eV, where ε is 0.19 + 6.7i along a, 1.9 + 6.2i along b and −1.8 + 6.6i along c."]}, "run_times": {"this_property": ["r²SCAN single point with independent-particle optics (10 atoms, 384 k-points, 192-point k-mesh for the optics, 184 bands, k·p interpolation between the k-points): 3.3 min on 4 vCPUs (AMD EPYC)."]}}